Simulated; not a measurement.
{"material": "amorphous SiO₂/largely crystalline HfO₂ with an oxide layer of 50% Nb and 50% Sc", "family": "dipole layers between amorphous silica and largely crystalline hafnia", "design": {"dopant": "Sc", "codopant": "Nb", "share": 50}, "added_cations_1e14_per_cm2": {"Nb": 3.63, "Sc": 3.63}, "method": "Learned potentials made this structure. NEP89 quenched the two films, and PET-MAD relaxed them, and then, with every mass set to 25 u, melted the middle of the stack at 5000 K, held it at 3200 K for 4.5 ps, cooled it to 1400 K in 9 ps and then to 100 K, and relaxed it. r²SCAN at 500 eV (PAW, Γ point, dipole correction) then relaxed it for up to 12 steps, towards 0.12 eV/Å. Atoms tagged 0 stayed where the potentials put them, and those tagged 2 moved as one body. The undoped stacks' and crystalline oxides' values were calculated beforehand in the DFT code, with the same PAW files. A threshold shift is the vacuum step of a blank, which is the same stack with a layer of HfO₂, less this stack's.", "check_against_measurements": "This method missed its check: for six elements, differences between mean shifts were 0.32 V off, where 0.25 was allowed and predicting no change gives 0.44. That supports a large change's direction, and not its size. The other quantities are unchecked. No measured shift was compared for Nb. Measured with Sc alone, in other stacks: −0.05 V for a whole film of its oxide, with fixed charge taken out (Adachi et al., ECS Transactions 11(4), 157, 2007).", "limits": "There is no silicon channel, gate metal or fixed charge, and the layer was put at the interface by hand. The potentials have no explicit long-range electrostatics. PET-MAD's energies favour large dipoles more than r²SCAN's do, so it probably exaggerates differences between layers. The slab's free faces can set its gap. The melt's height is fixed by an assumed volume for each oxide, which the added thickness mostly repeats.", "note": "This is one small glass. Its step scatters from glass to glass by 0.6 to 1.2 V, depending on the layer, so only the mean of many is a prediction. A state's shares are as the DFT code divides it among the atoms, and another division would give other shares.", "zero_of_the_shifts": "The blank only adds HfO₂ to HfO₂, which should shift nothing, yet its vacuum step lies 0.26 ± 0.05 V from that of the stack with no layer, for an unknown cause. So the zero of these shifts is unsure by about that much, and those from the blank were mostly more negative than the measured ones. This layer's mean shift is negative from the blank and positive from the stack with no layer, so the calculation doesn't show which way it moves a threshold.", "threshold_shift_of_all_cells_V": {"mean": -0.1, "standard_error": 0.065, "cells": 128, "mean_from_the_stack_with_no_layer": 0.164}, "r2SCAN": {"vacuum_step_hafnia_less_silica_eV": -0.208, "slab_gap_eV": 2.814, "highest_filled_state_shares": {"Si": 0.0, "O": 0.95, "Hf": 0.05, "Nb": 0.0, "Sc": 0.0}, "lowest_empty_state_shares": {"Si": 0.01, "O": 0.32, "Hf": 0.03, "Nb": 0.63, "Sc": 0.01}, "threshold_shift_V": -1.3, "largest_force_left_eV_per_angstrom": 0.068, "dopants": {"Nb": {"effective_coordination_number": 4.56, "oxygen_bond_angstrom": 1.906, "share_of_its_oxygens_on_Si": 0.32, "share_of_its_oxygens_on_Hf": 0.53}, "Sc": {"effective_coordination_number": 4.61, "oxygen_bond_angstrom": 2.042, "share_of_its_oxygens_on_Si": 0.42, "share_of_its_oxygens_on_Hf": 0.53}}, "Si_O_Si_bridges": 41, "oxygens_on_one_Si": 14, "O_O_bonds": 0}, "structure_from_the_learned_potentials": {"cell_angstrom": [10.5, 10.5, 30.0], "elements": "Si O O O O O O Si O Si O O Si O Si Si O O O O O O O Si O Si Si Si O Si O O Si O Si O O O Si Si O O O O O O Si Si O O O O O O Si Si O O O O O Si Si O O O O Si O Si O Si O Hf Hf O Hf Hf Hf O O Hf Hf O O Hf Hf O Hf O O O O O O O Hf O Hf Hf O O O Hf O O O O O O Hf O O Hf O O O Hf O O O Hf O O O Hf O Hf O O O O O O O Hf Hf O Hf Hf O O O O Nb Nb O O Sc O O O O O Nb O O O O Sc O O Nb Sc Sc O O O", "tags": "000101010101000101100110101010011100000101101001111000110010110010111110122221212221221211212122211112212211221111111222222112211121212112212111111111111111111111111111", "positions_angstrom": [[4.192, 7.309, 6.603], [10.113, 2.678, 7.279], [5.676, 0.878, 5.481], [1.125, 4.98, 10.938], [7.445, 2.252, 6.987], [4.221, 7.348, 12.815], [2.158, 2.069, 6.758], [5.557, 9.916, 11.299], [2.629, 6.923, 6.376], [0.013, 0.538, 11.61], [1.363, 6.406, 8.704], [2.506, 7.134, 10.941], [7.486, 5.762, 8.937], [6.693, 7.176, 8.824], [5.198, 10.013, 6.3], [8.046, 0.363, 10.043], [8.448, 8.192, 6.737], [7.73, 5.213, 10.464], [10.402, 6.832, 15.591], [10.499, 6.681, 6.336], [5.989, 3.708, 5.613], [2.553, 2.688, 11.295], [10.317, 7.265, 10.91], [3.377, 1.341, 7.553], [0.998, 9.812, 11.74], [1.363, 6.176, 7.076], [5.851, 3.688, 14.026], [5.959, 2.256, 6.363], [2.661, 9.307, 14.193], [1.162, 3.162, 7.439], [6.44, 9.789, 7.321], [2.733, 6.599, 15.303], [1.107, 6.464, 10.3], [8.947, 0.214, 11.367], [8.837, 1.728, 7.584], [5.156, 6.067, 6.244], [8.263, 9.516, 9.14], [6.666, 4.734, 7.983], [5.213, 7.354, 9.441], [10.243, 3.029, 13.238], [4.788, 8.552, 5.697], [3.392, 4.928, 12.278], [4.834, 6.11, 10.407], [4.737, 2.256, 7.463], [6.456, 0.496, 10.451], [1.644, 3.34, 8.995], [6.424, 5.077, 6.389], [8.732, 9.949, 17.491], [6.907, 3.073, 15.141], [1.133, 3.849, 13.228], [6.703, 4.388, 12.786], [8.926, 6.031, 8.254], [8.643, 1.626, 9.191], [3.774, 10.405, 6.969], [2.056, 4.096, 11.937], [8.083, 4.842, 12.024], [4.245, 7.67, 8.201], [7.83, 5.786, 5.889], [5.101, 8.695, 10.346], [1.404, 4.589, 6.753], [0.887, 7.489, 13.197], [9.875, 7.414, 12.531], [8.938, 6.659, 6.743], [8.978, 0.225, 6.971], [0.072, 1.485, 12.932], [2.813, 1.052, 9.051], [9.12, 3.585, 12.2], [1.914, 2.062, 9.942], [0.52, 1.384, 10.32], [3.812, 6.343, 11.648], [6.628, 9.379, 12.391], [8.029, 9.513, 7.529], [8.188, 8.956, 16.333], [9.596, 1.528, 24.092], [4.348, 9.361, 22.991], [0.849, 7.922, 24.516], [6.096, 1.526, 24.093], [4.083, 0.621, 14.13], [9.596, 6.777, 24.091], [4.328, 9.638, 20.932], [2.598, 8.245, 22.699], [7.845, 9.364, 22.994], [2.597, 6.774, 24.088], [4.336, 4.32, 20.844], [0.843, 5.482, 24.458], [0.847, 4.111, 22.99], [9.538, 5.792, 20.427], [7.842, 5.484, 24.465], [2.831, 0.38, 20.389], [0.891, 9.811, 20.719], [7.848, 2.676, 24.518], [7.861, 2.756, 17.358], [6.097, 2.997, 22.703], [9.718, 3.105, 14.781], [7.848, 7.926, 24.519], [4.346, 7.922, 24.517], [7.845, 4.114, 22.992], [9.015, 8.557, 13.323], [9.367, 0.084, 20.352], [6.184, 10.434, 20.245], [7.854, 9.388, 20.925], [2.597, 2.994, 22.698], [4.344, 2.673, 24.517], [6.162, 5.552, 20.313], [7.842, 0.235, 24.467], [9.585, 0.275, 22.507], [7.808, 6.656, 20.068], [5.752, 8.989, 18.86], [0.849, 2.673, 24.516], [2.592, 0.27, 22.506], [2.599, 5.949, 20.35], [2.824, 1.078, 15.539], [2.25, 10.378, 18.514], [6.272, 4.222, 16.983], [1.17, 9.027, 16.62], [10.007, 1.878, 19.641], [2.382, 2.259, 19.946], [0.847, 9.361, 22.99], [9.595, 8.249, 22.703], [6.092, 0.274, 22.507], [0.843, 0.232, 24.46], [4.346, 4.112, 22.99], [2.593, 5.52, 22.505], [1.07, 2.478, 17.341], [4.678, 7.869, 16.513], [6.097, 6.774, 24.092], [6.091, 5.523, 22.505], [4.144, 3.159, 19.151], [0.692, 6.955, 20.061], [5.624, 10.117, 14.751], [4.347, 0.231, 24.462], [9.601, 4.424, 18.932], [6.098, 8.247, 22.703], [0.864, 4.492, 20.909], [9.584, 5.524, 22.506], [0.884, 3.372, 19.084], [8.164, 2.882, 19.442], [9.596, 2.998, 22.703], [2.597, 1.525, 24.09], [1.461, 0.648, 16.826], [4.346, 5.48, 24.461], [2.554, 4.631, 18.867], [7.941, 4.269, 20.929], [4.532, 6.791, 20.37], [1.414, 7.793, 15.149], [4.696, 7.602, 18.329], [7.65, 1.434, 20.673], [8.879, 6.091, 12.75], [8.432, 6.969, 15.711], [7.724, 5.524, 16.601], [4.871, 2.453, 13.667], [4.541, 3.254, 17.247], [9.635, 0.644, 16.676], [6.758, 7.574, 14.577], [8.517, 2.03, 15.699], [5.283, 4.913, 14.967], [4.727, 1.302, 19.705], [4.197, 10.373, 12.104], [9.76, 9.326, 18.613], [4.721, 6.865, 14.817], [2.808, 7.489, 18.747], [8.036, 0.654, 14.571], [7.275, 9.33, 14.143], [2.549, 8.852, 12.335], [1.14, 8.592, 18.845], [7.765, 0.242, 18.521], [5.588, 5.911, 18.211], [6.277, 3.754, 19.109]]}, "structure_after_r2SCAN": {"cell_angstrom": [10.5, 10.5, 30.0], "elements": "Si O O O O O O Si O Si O O Si O Si Si O O O O O O O Si O Si Si Si O Si O O Si O Si O O O Si Si O O O O O O Si Si O O O O O O Si Si O O O O O Si Si O O O O Si O Si O Si O Hf Hf O Hf Hf Hf O O Hf Hf O O Hf Hf O Hf O O O O O O O Hf O Hf Hf O O O Hf O O O O O O Hf O O Hf O O O Hf O O O Hf O O O Hf O Hf O O O O O O O Hf Hf O Hf Hf O O O O Nb Nb O O Sc O O O O O Nb O O O O Sc O O Nb Sc Sc O O O", "tags": "000101010101000101100110101010011100000101101001111000110010110010111110122221212221221211212122211112212211221111111222222112211121212112212111111111111111111111111111", "positions_angstrom": [[4.192, 7.309, 6.603], [10.113, 2.678, 7.279], [5.676, 0.878, 5.481], [1.22, 4.97, 10.942], [7.445, 2.252, 6.987], [4.323, 7.333, 12.793], [2.158, 2.069, 6.758], [5.632, 9.879, 11.31], [2.629, 6.923, 6.376], [0.074, 0.507, 11.596], [1.363, 6.406, 8.704], [2.586, 7.118, 10.919], [7.486, 5.762, 8.937], [6.693, 7.176, 8.824], [5.198, 10.013, 6.3], [8.079, 0.358, 10.056], [8.448, 8.192, 6.737], [7.78, 5.194, 10.453], [10.581, 6.743, 15.517], [10.499, 6.681, 6.336], [5.989, 3.708, 5.613], [2.632, 2.682, 11.266], [10.387, 7.251, 10.883], [3.377, 1.341, 7.553], [1.075, 9.791, 11.676], [1.363, 6.176, 7.076], [6.02, 3.595, 14.022], [5.959, 2.256, 6.363], [2.746, 9.266, 14.156], [1.162, 3.162, 7.439], [6.44, 9.789, 7.321], [2.903, 6.49, 15.212], [1.18, 6.452, 10.304], [9.005, 0.19, 11.358], [8.837, 1.728, 7.584], [5.156, 6.067, 6.244], [8.263, 9.516, 9.14], [6.666, 4.734, 7.983], [5.213, 7.354, 9.441], [10.345, 2.988, 13.214], [4.788, 8.552, 5.697], [3.48, 4.912, 12.285], [4.876, 6.087, 10.383], [4.737, 2.256, 7.463], [6.499, 0.491, 10.476], [1.644, 3.34, 8.995], [6.424, 5.077, 6.389], [8.987, 9.85, 17.446], [7.094, 2.938, 15.09], [1.237, 3.802, 13.219], [6.838, 4.321, 12.774], [8.926, 6.031, 8.254], [8.643, 1.626, 9.191], [3.774, 10.405, 6.969], [2.15, 4.081, 11.935], [8.193, 4.794, 11.997], [4.245, 7.67, 8.201], [7.83, 5.786, 5.889], [5.115, 8.7, 10.33], [1.404, 4.589, 6.753], [1.01, 7.442, 13.146], [9.994, 7.363, 12.511], [8.938, 6.659, 6.743], [8.978, 0.225, 6.971], [0.165, 1.435, 12.929], [2.813, 1.052, 9.051], [9.246, 3.542, 12.148], [1.934, 2.07, 9.944], [0.539, 1.408, 10.326], [3.884, 6.327, 11.648], [6.71, 9.288, 12.359], [8.029, 9.513, 7.529], [8.414, 8.857, 16.296], [9.943, 1.374, 24.052], [4.695, 9.207, 22.951], [1.196, 7.768, 24.476], [6.444, 1.372, 24.053], [4.233, 0.568, 14.129], [9.943, 6.623, 24.051], [4.667, 9.474, 20.88], [2.945, 8.091, 22.659], [8.193, 9.21, 22.954], [2.944, 6.62, 24.048], [4.672, 4.165, 20.809], [1.191, 5.327, 24.418], [1.194, 3.956, 22.95], [9.865, 5.623, 20.394], [8.189, 5.33, 24.424], [3.167, 0.219, 20.35], [1.225, 9.645, 20.687], [8.195, 2.522, 24.478], [8.12, 2.64, 17.312], [6.444, 2.842, 22.663], [9.842, 3.071, 14.757], [8.195, 7.771, 24.479], [4.693, 7.768, 24.477], [8.192, 3.96, 22.952], [9.134, 8.501, 13.289], [9.707, -0.039, 20.347], [6.516, 10.283, 20.192], [8.192, 9.253, 20.868], [2.944, 2.84, 22.657], [4.692, 2.519, 24.477], [6.502, 5.404, 20.29], [8.189, 0.081, 24.427], [9.932, 0.121, 22.467], [8.143, 6.5, 20.03], [6.086, 8.844, 18.791], [1.196, 2.518, 24.476], [2.939, 0.116, 22.466], [2.918, 5.795, 20.32], [3.027, 0.973, 15.563], [2.525, 10.242, 18.484], [6.534, 4.12, 16.97], [1.418, 8.875, 16.612], [10.334, 1.729, 19.589], [2.705, 2.099, 19.906], [1.194, 9.206, 22.95], [9.943, 8.095, 22.663], [6.439, 0.12, 22.467], [1.191, 0.078, 24.42], [4.694, 3.958, 22.95], [2.94, 5.366, 22.465], [1.329, 2.35, 17.296], [4.876, 7.701, 16.507], [6.444, 6.62, 24.052], [6.438, 5.369, 22.465], [4.467, 2.997, 19.133], [0.992, 6.796, 20.018], [5.757, 10.034, 14.73], [4.694, 0.077, 24.422], [9.927, 4.263, 18.89], [6.445, 8.093, 22.663], [1.202, 4.342, 20.864], [9.932, 5.37, 22.466], [1.214, 3.225, 19.044], [8.485, 2.732, 19.395], [9.944, 2.844, 22.663], [2.944, 1.371, 24.05], [1.67, 0.505, 16.838], [4.694, 5.326, 24.421], [2.888, 4.488, 18.83], [8.28, 4.107, 20.89], [4.864, 6.632, 20.324], [1.595, 7.702, 15.108], [4.994, 7.467, 18.329], [8.001, 1.289, 20.639], [9.004, 6.033, 12.724], [8.616, 6.875, 15.62], [7.994, 5.361, 16.442], [5.02, 2.386, 13.638], [4.854, 3.082, 17.223], [9.88, 0.533, 16.605], [6.902, 7.498, 14.554], [8.705, 1.92, 15.665], [5.47, 4.811, 14.97], [5.048, 1.144, 19.672], [4.281, 10.352, 12.107], [10.047, 9.252, 18.554], [4.888, 6.754, 14.795], [3.111, 7.377, 18.774], [8.207, 0.53, 14.549], [7.398, 9.255, 14.116], [2.643, 8.848, 12.299], [1.418, 8.443, 18.829], [8.002, 0.156, 18.441], [5.917, 5.788, 18.17], [6.6, 3.632, 19.077]]}, "run_times": ["melt and quench of 2 cells with the learned potential PET-MAD, 64 runs (168 atoms): 2,104 to 5,550 s each on 4 vCPUs (AMD EPYC, Intel Xeon).", "r²SCAN relaxation, 128 runs (168 atoms): 101 to 1,248 s each on 16 vCPUs (AMD EPYC, Intel Xeon).", "HSE06 single point, 4 runs (168 atoms): 422 to 907 s each on 16 vCPUs (AMD EPYC, Intel Xeon)."]}